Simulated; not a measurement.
{"formula": "Sr2Ga3Si", "space_group": "Fmmm", "property": "barrier to an atom's migration", "of": {"atom": "Sr", "mechanism": "vacancy", "path": "the easiest that leads in all three directions"}, "method": {"name": "r²SCAN in a supercell, on paths from nudged elastic bands in the learned potential PET-MAD", "program": "The DFT code, with UPET 0.3.1 and ASE 3.30 for the paths", "known_error": ""}, "notes": ["The barrier is the least energy, above the lowest form of one isolated vacancy, at which the hops that were found join into one network in three directions. The energy to make the vacancy, its binding to other defects, and zero-point motion are left out.", "The supercell has 96 atoms and repeats every 12.8 Å, with the crystal's lattice held. The vacancy is neutral, since the crystal is a metal.", "The potential's own figures and the size corrections come from structures that the learned potential PET-MAD relaxed and DFT didn't. The potential was trained on r²SCAN.", "Each energy has its own size correction, for the strain between the defect and its periodic copies, which the potential finds in a cell of 288 atoms.", "An element's sites are numbered in the order in which the structure lists them.", "The search follows a limited number of forms and hops, and can miss a lower path.", "Fixed settings of the search for hops, unless a run says otherwise: BFGS relaxes the defect's forms to 0.015 eV/Å or for 150 steps, whichever comes first. Each hop is first relaxed halfway along, in up to 5 of the roomiest ways past the atoms in between. Only hops that may bear on a barrier, and a few more, get a band, by one of those ways. Another way gets one only if its middle lies below that band's top, so a lower way can be missed. A band starts with 5 to 9 images between its ends, and has springs of 1 eV/Å² and the improved tangent. FIRE moves it to 0.3 eV/Å or for 25 steps, and then, with its top image climbing and looser limits for the others, to 0.04 eV/Å or for 80 steps. A band that passes a resting place is split there. A top image that hasn't settled is then moved on its own, by BFGS. A hop is given up if its ends relax to other places, if over 0.12 eV/Å is left on its top image, or if an atom jumps over 2.2 Å between images. In a larger cell BFGS relaxes each form and saddle to 0.01 eV/Å or for 110 steps, with a saddle kept from moving along its unstable mode, or along its band if none is found. It counts as lost there if its fastest atom's distance to one of its 4 nearest neighbours changes by over 0.3 Å. Any band still running 120 minutes into the search is stopped, and so is any relaxation at 180 minutes.", "Fixed settings of the denser bands in PET-MAD: up to 12 hops that still have no saddle, and may decide the easiest path or the barrier that was asked for, get such bands from two starts, and keep the lower. Those have 7 to 35 images between their ends, whatever number the run has set, and springs of 5 eV/Å². FIRE moves them whole for up to 250 steps, and only then do their top images climb, by BFGS. They are given up 220 minutes into the search, and in this potential the search's other two limits on time are 180 minutes longer than usual.", "Fixed settings of DFT's correction of a hop: it takes up to 10 quasi-Newton steps, which start from the potential's force constants and move no atom over 0.2 Å. They end once the next is predicted to change the energy by under 0.02 eV, or 0.06 after the last that is allowed, and that change is added. A saddle whose first forces reach 0.15 eV/Å (rms) is also tested by a step off it, if any step is left."], "caution": "Some of these results are doubtful; see the notes after them.", "values": {"barrier_in_all_three_directions_eV": 4.05, "hops_calculated_in_DFT": [{"between": "Sr2 and Sr2", "length_Å": 4.82, "direction": "along b", "saddle_above_the_lowest_form_eV": 4.05}, {"between": "Sr2 and Sr2", "length_Å": 4.69, "direction": "along b", "saddle_above_the_lowest_form_eV": 4.44}, {"between": "Sr1 and Sr1", "length_Å": 4.75, "direction": "along b", "saddle_above_the_lowest_form_eV": 4.52}], "energy_above_the_lowest_form_eV": {"Sr2": 0.0, "Sr1": 0.01}, "neighbours_of_the_moving_atom": {"at_the_limiting_saddle": "6 Ga at 2.74 Å", "nearest_other_atom_there": "Sr at 4.87 Å", "nearest_Ga_there_had_they_not_moved": "2.46 Å", "nearest_Ga_when_it_is_on_its_lattice_site": "10 at 3.39 to 3.45 Å"}, "size_correction_in_the_barrier_eV": -0.07, "by_the_learned_potential_alone": {"barrier_in_all_three_directions_eV": 3.85, "energies_along_the_limiting_hop_without_size_correction_eV": [0.01, 0.35, 1.32, 2.45, 3.43, 3.93, 3.36, 2.25, 1.17, 0.28, 0.0], "limiting_hop_bows_by_Å": 0.0}}, "structure": {"cell": {"a": 8.498, "b": 9.508, "c": 14.72}, "sites": [["Sr", "8f", 0.25, 0.25, 0.25], ["Sr", "8h", 0, 0.2465, 0], ["Ga", "8i", 0, 0, 0.3326], ["Ga", "16n", 0.249, 0, 0.0839], ["Si", "8i", 0, 0, 0.1671]], "relaxed_in": "r²SCAN", "starting_structure": "a calculated one from the Open Quantum Materials Database"}, "ground_state": {"method": "r²SCAN", "program": "dft", "energy_above_hull_meV_per_atom": 0, "magnetic_order": "none"}, "notes_on_the_results": {"notes": ["As the potential relaxes it, without DFT, the vacancy is lowest at Sr2. It is 0.05 eV higher at Sr1.", "For the lowest vacancy and the other form, DFT's energy is that of a structure which the potential relaxed and DFT didn't, since DFT's forces on it were already small. The path also needs 1 other kind of hop, with a lower saddle, which this calculation left to the potential. Only hops between Sr's own sites were tried, though in an alloy a path through another element's may be lower.", "On the potential's vacancy and saddle, r²SCAN found forces of 0.05 eV/Å (rms). Relaxing the saddle in r²SCAN moved atoms by up to 0.06 Å. That took 1 step for the saddle.", "Of 6 candidate hops, the potential has a finished band for each. With no correction for the cell's size, it has the limiting hop's top at 3.93 eV. The lowest hops that this calculation left to the potential are one from Sr1 to Sr1, of 4.25 Å along a, with its top at 1.48 eV; one from Sr2 to Sr1, of 4.25 Å along ⟨101⟩, at 1.57 eV; one from Sr2 to Sr2, of 4.25 Å along a, at 1.66 eV.", "The easiest path, which crosses the crystal along a, takes 1.44 eV, by a calculation that rests partly on structures which only the potential relaxed.", "The potential's own barrier is rough, as any over 3 eV is, since a potential learns few cells that are so squeezed.", "In the supercell the potential has 1.48 eV for the saddle that limits its own easiest path, and on the same structures, with no atom moved, a second potential, PET-OMat, has 1.52 eV."]}, "run_times": {"this_property": ["The learned potential PET-MAD, relaxations and nudged elastic bands for a vacancy's hops, then single points of the smaller cell in PET-OMat (95 atoms, at least 6 paths, minima and saddles relaxed again with 287 atoms): 4.7 min on 16 vCPUs (AMD EPYC).", "The learned potential PET-MAD, finite-difference Hessian to precondition DFT's steps, 5 runs (95 atoms): 76 s to 1.7 min each on 4 vCPUs (AMD EPYC), summing to 7.1 min.", "r²SCAN single point, 8 runs (95 atoms, 32 k-points): 2.2 to 5.5 min each on 16 vCPUs, summing to 27 min.", "Together these used 8.9 vCPU-hours."]}}